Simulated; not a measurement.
{"formula": "ScInTeO6", "space_group": "P-31c", "property": "dielectric response", "method": {"name": "r²SCAN perturbation theory, at 0 K", "program": "dft", "known_error": "In our tests against measurements, in r²SCAN, electronic permittivities under 5, in transition metals' compounds, were typically 10% off (4 crystals), and static ones under 20 were 4% off (85, mostly measured at room temperature)."}, "notes": ["The indices and the reflectance, at normal incidence, hold well below the gap and above the vibrations, and the polarisability is by Clausius and Mossotti's relation. A single permittivity is a mean over directions, and the single index and the reflectance follow from the mean electronic permittivity. The principal indices are listed lowest first, and the birefringence is their spread.", "Tensors have x along a and y in the plane of a and b, and a Born tensor is that of the atom at its site's listed position, with a row for each direction of the field.", "The listed frequencies are harmonic, at Γ and transverse, with each degenerate set given once. Stability away from Γ wasn't calculated.", "The values leave out spin–orbit coupling.", "The remaining notes are on the crystal's structure and ground state.", "The gap in r²SCAN is typically 20 to 30% too narrow, by our tests."], "structure": {"cell": {"a": 5.261, "c": 9.054}, "sites": [["Sc", "2c", "1/3", "2/3", 0.25], ["In", "2b", 0, 0, 0], ["Te", "2d", "2/3", "1/3", 0.25], ["O", "12i", 0.0244, 0.363, 0.633]], "relaxed_in": "r²SCAN", "starting_structure": "a calculated one from the Alexandria database"}, "values": {"static_permittivity": 13.0, "electronic_permittivity": 4.12, "ionic_permittivity": 8.91, "refractive_index": 2.03, "principal_refractive_indices": [1.934, 2.075, 2.075], "birefringence": 0.141, "reflectance_below_the_gap": 0.115, "electronic_polarisability_Å3_per_formula_unit": 13.2, "static_permittivity_tensor": [[12.7, 0, 0], [0, 12.7, 0], [0, 0, 13.6]], "electronic_permittivity_tensor": [[4.31, 0, 0], [0, 4.31, 0], [0, 0, 3.74]], "born_charges_e": [{"site": "Sc", "mean": 3.79, "tensor": [[4.35, 0, 0], [0, 4.35, 0], [0, 0, 2.67]]}, {"site": "In", "mean": 3.85, "tensor": [[3.74, -0.2, 0], [0.2, 3.74, 0], [0, 0, 4.08]]}, {"site": "Te", "mean": 5.08, "tensor": [[5.49, 0, 0], [0, 5.49, 0], [0, 0, 4.27]]}, {"site": "O", "mean": -2.12, "tensor": [[-2.35, -0.25, 0.33], [-0.23, -2.18, -0.6], [0.23, -0.68, -1.84]]}], "infrared_active_frequencies_cm-1": [128, 140, 172, 188, 215, 294, 323, 356, 445, 476, 501, 594, 602, 662], "permittivity_that_each_adds": [1.98, 0.03, 0.45, 1.17, 0.0, 0.0, 1.75, 0.01, 1.54, 0.53, 0.84, 0.12, 0.34, 0.15], "other_optical_frequencies_cm-1": [113, 126, 166, 188, 267, 328, 346, 362, 372, 406, 444, 504, 505, 562, 575, 588, 631, 699, 704, 730], "highest_polar_longitudinal_frequency_cm-1": 742}, "ground_state": {"method": "r²SCAN", "program": "dft", "energy_above_hull_meV_per_atom": 72, "magnetic_order": "none"}, "notes_on_the_results": {"notes": ["Of the 8.91 that the ions add to the mean permittivity, 1.98 comes from the vibration at 128 cm⁻¹ (kinetic energy 30% In, 26% O, 24% Te and 20% Sc), 1.75 from that at 323 cm⁻¹ (75% O and 22% Sc) and 1.54 from that at 445 cm⁻¹ (90% O). The polar vibrations' mean frequency, weighted by what each adds and taken over inverse squares, is 209 cm⁻¹.", "The lowest optical vibration's kinetic energy is 50% Te, 32% O and 18% Sc, and the highest one's 82% O and 13% Te.", "The structure's symmetry forbids piezoelectricity."]}, "run_times": {"this_property": ["r²SCAN DFPT Γ-point phonons, permittivity and Born charges with their ground state (18 atoms, 75 k-points, further k-points of its own for the field's response): 37 s on 16 vCPUs (Intel Xeon)."]}}